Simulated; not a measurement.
{"formula": "BaSr2TeO6", "space_group": "P2_1/c", "property": "Bader charges", "method": {"name": "r²SCAN, with Bader's analysis of the density", "program": "our DFT code", "known_error": "In our tests on over 100 crystals, our DFT code's and VASP's mean charges of an element differed by 0.01 e in the median, and by about 0.3 e at most, in perchlorates, where our DFT code's match a calculation with all the electrons."}, "notes": ["A Bader charge is not an oxidation state: in a salt it's usually smaller, and in an alloy it also counts how the atoms share the space.", "Our own script averages the atoms' charges, and gives any maximum of the density on a bond between two like atoms of a non-metal or metalloid to those atoms.", "The values leave out spin–orbit coupling.", "The remaining notes are on the crystal's structure and ground state.", "The gap in r²SCAN is typically 20 to 30% too narrow, by our tests."], "structure": {"cell": {"a": 5.91, "b": 6.292, "c": 10.334, "beta": 124.14}, "sites": [["Ba", "2a", 0, 0, 0], ["Sr", "4e", 0.2232, 0.0438, 0.7365], ["Te", "2d", 0.5, 0, 0.5], ["O", "4e", 0.1942, 0.1632, 0.4657], ["O", "4e", 0.2591, 0.7477, 0.9115], ["O", "4e", 0.4085, 0.0814, 0.2945]], "relaxed_in": "r²SCAN", "starting_structure": "a calculated one from the Alexandria database"}, "values": {"mean_charges_e": {"Ba": 1.58, "Sr": 1.63, "Te": 3.39, "O": -1.37}, "mean_basin_volumes_Å3": {"Ba": 23.6, "Sr": 17.3, "Te": 8.6, "O": 15.4}}, "ground_state": {"method": "r²SCAN", "program": "our DFT code", "energy_above_hull_meV_per_atom": 78, "magnetic_order": "none"}, "run_times": {"this_property": ["Our DFT code, r²SCAN single point with Bader charges (20 atoms, 120 k-points): 10 s on 16 vCPUs (AMD EPYC)."]}}